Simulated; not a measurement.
{"material": "amorphous SiO₂/largely crystalline HfO₂ with an oxide layer of 75% In and 25% Ta", "family": "dipole layers between amorphous silica and largely crystalline hafnia", "design": {"dopant": "Ta", "codopant": "In", "share": 75}, "added_cations_1e14_per_cm2": {"In": 5.44, "Ta": 1.81}, "method": "Learned potentials made this structure. NEP89 quenched the two films, and PET-MAD relaxed them, and then, with every mass set to 25 u, melted the middle of the stack at 5000 K, held it at 3200 K for 4.5 ps, cooled it to 1400 K in 9 ps and then to 100 K, and relaxed it. r²SCAN at 500 eV (PAW, Γ point, dipole correction) then relaxed it for up to 12 steps, towards 0.12 eV/Å. Atoms tagged 0 stayed where the potentials put them, and those tagged 2 moved as one body. The undoped stacks' and crystalline oxides' values were calculated beforehand in the DFT code, with the same PAW files. A threshold shift is the vacuum step of a blank, which is the same stack with a layer of HfO₂, less this stack's.", "check_against_measurements": "This method missed its check: for six elements, differences between mean shifts were 0.32 V off, where 0.25 was allowed and predicting no change gives 0.44. That supports a large change's direction, and not its size. The other quantities are unchecked. No measured shift was compared for In.", "limits": "There is no silicon channel, gate metal or fixed charge, and the layer was put at the interface by hand. The potentials have no explicit long-range electrostatics. PET-MAD's energies favour large dipoles more than r²SCAN's do, so it probably exaggerates differences between layers. The slab's free faces can set its gap. The melt's height is fixed by an assumed volume for each oxide, which the added thickness mostly repeats.", "note": "This is one small glass. Its step scatters from glass to glass by 0.6 to 1.2 V, depending on the layer, so only the mean of many is a prediction. A state's shares are as the DFT code divides it among the atoms, and another division would give other shares.", "zero_of_the_shifts": "The blank only adds HfO₂ to HfO₂, which should shift nothing, yet its vacuum step lies 0.26 ± 0.05 V from that of the stack with no layer, for an unknown cause. So the zero of these shifts is unsure by about that much, and those from the blank were mostly more negative than the measured ones. This layer's mean shift is negative from the blank and positive from the stack with no layer, so the calculation doesn't show which way it moves a threshold.", "threshold_shift_of_all_cells_V": {"mean": -0.159, "standard_error": 0.066, "cells": 127, "mean_from_the_stack_with_no_layer": 0.106}, "r2SCAN": {"vacuum_step_hafnia_less_silica_eV": -1.978, "slab_gap_eV": 3.247, "highest_filled_state_shares": {"O": 0.94, "Si": 0.02, "Hf": 0.01, "Ta": 0.01, "In": 0.02}, "lowest_empty_state_shares": {"O": 0.54, "Si": 0.02, "Hf": 0.06, "Ta": 0.03, "In": 0.35}, "threshold_shift_V": 0.98, "largest_force_left_eV_per_angstrom": 0.188, "dopants": {"In": {"effective_coordination_number": 4.84, "oxygen_bond_angstrom": 2.132, "share_of_its_oxygens_on_Si": 0.27, "share_of_its_oxygens_on_Hf": 0.55}, "Ta": {"effective_coordination_number": 4.85, "oxygen_bond_angstrom": 1.923, "share_of_its_oxygens_on_Si": 0.44, "share_of_its_oxygens_on_Hf": 0.33}}, "Si_O_Si_bridges": 41, "oxygens_on_one_Si": 14, "O_O_bonds": 0}, "structure_from_the_learned_potentials": {"cell_angstrom": [10.5, 10.5, 29.0], "elements": "O O Si Si Si Si O Si O O O Si O O O O O O O O Si Si Si Si O O O O O O O Si O O O O O O Si O Si O O O Si Si Si Si O O Si Si Si O O O Si O O O O O O Si Si Si O O O O O O Hf O O O Hf O Hf O O Hf Hf O Hf O O O O Hf O Hf Hf O O O O O O O O O O O O O O O O Hf O O Hf Hf O Hf O O O O Hf Hf Hf O Hf Hf Hf Hf O O O O O O Hf O O O O Hf Hf O O Hf Ta In O In In O In O In O O O In O O O O O O O O Ta", "tags": "0100001111100111010100100100001000100110110110111110111110110001001100001121112222212221222111221122212121111112122221121212122112112221121121211111111111111111111111", "positions_angstrom": [[1.488, 1.186, 6.835], [3.77, 1.264, 10.073], [5.208, 3.607, 6.179], [2.001, 6.512, 8.4], [0.108, 1.765, 7.529], [2.524, 10.424, 6.609], [3.653, 2.962, 18.52], [8.19, 1.283, 11.399], [1.595, 1.42, 11.422], [2.781, 2.416, 15.506], [7.51, 1.057, 12.837], [10.142, 4.735, 7.829], [2.964, 9.984, 8.127], [7.351, 8.238, 10.462], [5.24, 9.501, 9.681], [6.268, 5.458, 15.843], [0.076, 7.246, 5.035], [3.814, 1.065, 12.786], [6.92, 10.474, 6.047], [0.748, 4.092, 14.715], [5.449, 0.636, 6.381], [6.545, 5.991, 6.32], [4.22, 4.873, 11.582], [3.738, 6.014, 6.044], [5.057, 3.62, 7.795], [6.729, 3.84, 9.689], [7.717, 6.801, 5.564], [5.443, 2.107, 5.702], [2.614, 6.814, 5.211], [1.752, 9.341, 5.677], [1.985, 7.294, 9.815], [5.653, 4.68, 8.858], [9.348, 0.839, 7.02], [1.266, 7.563, 7.403], [7.31, 0.504, 10.271], [9.539, 5.99, 7.008], [3.376, 6.123, 7.629], [3.198, 8.697, 13.079], [8.171, 4.206, 10.282], [9.103, 8.836, 6.15], [2.923, 7.136, 13.4], [0.256, 1.658, 9.14], [10.342, 3.314, 7.049], [9.659, 0.591, 11.363], [1.904, 3.737, 15.816], [9.23, 7.217, 5.964], [3.159, 1.834, 11.481], [9.685, 3.746, 15.123], [4.582, 5.198, 9.996], [9.207, 4.354, 9.072], [0.483, 0.723, 10.455], [4.172, 0.146, 9.006], [0.768, 8.201, 10.44], [8.473, 2.885, 11.173], [8.135, 5.662, 11.012], [6.22, 2.301, 17.976], [8.522, 7.251, 10.994], [7.96, 9.428, 8.244], [0.885, 9.742, 9.926], [9.844, 7.494, 10.057], [6.523, 4.466, 5.753], [3.907, 4.44, 5.616], [3.986, 0.092, 5.861], [6.918, 9.557, 9.594], [1.427, 7.761, 5.787], [8.323, 10.082, 6.818], [3.245, 6.049, 12.21], [3.409, 3.427, 11.582], [5.176, 6.732, 5.853], [1.083, 5.178, 8.44], [6.45, 5.825, 7.971], [5.37, 0.556, 8.001], [7.372, 1.534, 19.71], [9.774, 2.096, 15.473], [7.61, 4.256, 22.143], [0.776, 8.271, 12.034], [4.565, 6.509, 16.384], [3.948, 8.061, 17.719], [7.611, 8.037, 23.522], [0.616, 6.79, 21.94], [4.111, 4.262, 22.152], [5.861, 5.372, 22.426], [4.109, 8.04, 23.527], [5.964, 8.108, 19.495], [5.861, 0.128, 22.434], [0.611, 4.261, 22.152], [9.36, 1.491, 23.914], [5.751, 2.69, 14.947], [2.36, 1.496, 23.922], [4.11, 2.792, 23.546], [5.861, 1.493, 23.912], [0.746, 7.22, 19.864], [5.819, 9.264, 17.889], [1.025, 3.543, 17.206], [2.361, 9.188, 23.958], [2.36, 3.94, 23.965], [9.186, 9.822, 16.499], [0.723, 5.912, 18.335], [9.357, 3.936, 23.964], [0.613, 9.515, 22.142], [4.103, 1.543, 21.959], [4.283, 0.228, 18.121], [2.359, 6.746, 23.905], [3.939, 6.812, 14.624], [7.609, 1.538, 21.957], [0.12, 9.807, 14.296], [1.887, 10.263, 16.158], [5.924, 5.727, 20.35], [8.265, 7.794, 18.012], [2.388, 4.558, 18.467], [9.312, 0.375, 20.257], [4.099, 6.791, 21.941], [7.931, 6.547, 16.457], [0.612, 8.038, 23.526], [5.863, 9.184, 23.954], [2.361, 0.134, 22.439], [7.611, 9.511, 22.135], [2.304, 0.715, 20.078], [0.231, 0.717, 17.981], [4.109, 9.515, 22.142], [9.319, 9.518, 18.587], [0.61, 2.791, 23.546], [4.283, 1.548, 19.848], [9.362, 6.741, 23.894], [0.436, 1.655, 19.792], [9.361, 5.372, 22.426], [2.36, 5.378, 22.43], [4.181, 7.037, 19.824], [5.86, 2.837, 20.386], [5.864, 3.938, 23.964], [5.787, 0.275, 20.335], [0.639, 8.656, 18.382], [5.859, 6.744, 23.892], [0.612, 1.543, 21.959], [7.61, 2.789, 23.542], [2.505, 5.682, 20.24], [9.401, 5.554, 20.238], [9.359, 9.181, 23.952], [0.95, 3.525, 19.61], [7.757, 6.844, 19.831], [9.362, 0.128, 22.435], [2.913, 4.935, 16.371], [7.609, 6.784, 21.938], [9.774, 4.421, 18.464], [0.008, 0.405, 15.962], [4.596, 1.95, 16.554], [4.351, 5.592, 18.313], [3.016, 10.227, 14.376], [2.45, 9.624, 18.221], [2.566, 8.253, 19.992], [6.604, 4.316, 14.086], [9.377, 8.149, 20.178], [5.916, 4.208, 18.814], [1.403, 6.986, 14.08], [8.618, 4.106, 13.998], [9.189, 4.636, 16.451], [5.743, 1.06, 13.709], [7.421, 10.432, 18.368], [9.002, 2.717, 19.219], [6.209, 7.867, 16.48], [5.563, 4.738, 12.442], [8.839, 7.638, 12.545], [9.228, 7.257, 15.141], [7.701, 5.358, 18.326], [4.845, 0.113, 15.358], [10.324, 8.005, 13.721]]}, "structure_after_r2SCAN": {"cell_angstrom": [10.5, 10.5, 29.0], "elements": "O O Si Si Si Si O Si O O O Si O O O O O O O O Si Si Si Si O O O O O O O Si O O O O O O Si O Si O O O Si Si Si Si O O Si Si Si O O O Si O O O O O O Si Si Si O O O O O O Hf O O O Hf O Hf O O Hf Hf O Hf O O O O Hf O Hf Hf O O O O O O O O O O O O O O O O Hf O O Hf Hf O Hf O O O O Hf Hf Hf O Hf Hf Hf Hf O O O O O O Hf O O O O Hf Hf O O Hf Ta In O In In O In O In O O O In O O O O O O O O Ta", "tags": "0100001111100111010100100100001000100110110110111110111110110001001100001121112222212221222111221122212121111112122221121212122112112221121121211111111111111111111111", "positions_angstrom": [[1.488, 1.186, 6.835], [3.729, 1.276, 10.019], [5.208, 3.607, 6.179], [2.001, 6.512, 8.4], [0.108, 1.765, 7.529], [2.524, 10.424, 6.609], [4.006, 2.218, 18.365], [8.206, 1.388, 11.328], [1.583, 1.423, 11.441], [2.932, 1.65, 15.351], [7.404, 1.386, 12.738], [10.142, 4.735, 7.829], [2.964, 9.984, 8.127], [7.398, 8.325, 10.516], [5.259, 9.535, 9.716], [6.625, 4.902, 15.62], [0.076, 7.246, 5.035], [3.824, 0.802, 12.659], [6.92, 10.474, 6.047], [1.066, 3.508, 14.594], [5.449, 0.636, 6.381], [6.545, 5.991, 6.32], [4.383, 4.678, 11.621], [3.738, 6.014, 6.044], [5.057, 3.62, 7.795], [6.766, 3.848, 9.655], [7.717, 6.801, 5.564], [5.443, 2.107, 5.702], [2.614, 6.814, 5.211], [1.752, 9.341, 5.677], [2.039, 7.291, 9.802], [5.653, 4.68, 8.858], [9.348, 0.839, 7.02], [1.266, 7.563, 7.403], [7.326, 0.564, 10.237], [9.539, 5.99, 7.008], [3.376, 6.123, 7.629], [3.402, 8.415, 13.134], [8.178, 4.28, 10.26], [9.103, 8.836, 6.15], [3.108, 6.874, 13.464], [0.244, 1.627, 9.143], [10.342, 3.314, 7.049], [9.637, 0.626, 11.382], [2.204, 3.065, 15.669], [9.23, 7.217, 5.964], [3.169, 1.732, 11.478], [10.003, 3.207, 15.029], [4.618, 5.116, 10.039], [9.217, 4.405, 9.069], [0.476, 0.726, 10.48], [4.172, 0.146, 9.006], [0.823, 8.165, 10.446], [8.554, 2.967, 11.125], [8.133, 5.731, 10.996], [6.613, 1.606, 17.875], [8.566, 7.308, 11.003], [7.96, 9.428, 8.244], [0.915, 9.732, 10.03], [9.876, 7.524, 10.043], [6.523, 4.466, 5.753], [3.907, 4.44, 5.616], [3.986, 0.092, 5.861], [6.936, 9.596, 9.592], [1.427, 7.761, 5.787], [8.323, 10.082, 6.818], [3.442, 5.837, 12.267], [3.502, 3.288, 11.652], [5.176, 6.732, 5.853], [1.083, 5.178, 8.44], [6.45, 5.825, 7.971], [5.37, 0.556, 8.001], [7.779, 0.87, 19.617], [10.029, 1.596, 15.472], [8.011, 3.557, 22.046], [0.933, 8.057, 12.031], [4.932, 5.881, 16.272], [4.346, 7.352, 17.737], [8.012, 7.338, 23.425], [1.017, 6.091, 21.844], [4.512, 3.563, 22.056], [6.262, 4.674, 22.329], [4.51, 7.341, 23.431], [6.361, 7.397, 19.491], [6.262, -0.57, 22.338], [1.012, 3.562, 22.055], [9.761, 0.792, 23.818], [5.788, 2.262, 14.876], [2.761, 0.797, 23.825], [4.511, 2.093, 23.449], [6.262, 0.794, 23.815], [1.114, 6.531, 19.775], [6.239, 8.577, 17.915], [1.361, 2.881, 17.087], [2.762, 8.489, 23.862], [2.762, 3.242, 23.868], [9.567, 9.246, 16.422], [1.133, 5.238, 18.239], [9.758, 3.237, 23.867], [1.014, 8.816, 22.045], [4.504, 0.844, 21.862], [4.704, -0.48, 18.036], [2.76, 6.047, 23.809], [4.06, 6.473, 14.722], [8.01, 0.839, 21.86], [0.543, 9.518, 14.266], [2.169, 9.68, 16.238], [6.307, 5.007, 20.254], [8.614, 7.148, 17.92], [2.767, 3.858, 18.332], [9.697, -0.298, 20.193], [4.5, 6.092, 21.845], [8.268, 5.936, 16.309], [1.014, 7.339, 23.43], [6.264, 8.485, 23.857], [2.762, -0.565, 22.343], [8.012, 8.812, 22.039], [2.694, 0.029, 19.991], [0.534, 0.1, 17.99], [4.51, 8.816, 22.046], [9.704, 8.843, 18.516], [1.012, 2.092, 23.45], [4.681, 0.847, 19.746], [9.763, 6.042, 23.797], [0.825, 1.005, 19.758], [9.762, 4.673, 22.329], [2.761, 4.679, 22.334], [4.551, 6.315, 19.724], [6.238, 2.147, 20.277], [6.265, 3.239, 23.868], [6.18, -0.423, 20.229], [1.016, 7.984, 18.318], [6.26, 6.045, 23.796], [1.013, 0.844, 21.863], [8.012, 2.09, 23.446], [2.925, 4.948, 20.132], [9.812, 4.883, 20.133], [9.76, 8.482, 23.855], [1.347, 2.854, 19.492], [8.131, 6.161, 19.732], [9.763, -0.571, 22.338], [3.293, 4.179, 16.219], [8.01, 6.086, 21.842], [10.15, 3.768, 18.361], [0.344, -0.061, 16.02], [4.914, 1.295, 16.497], [4.737, 4.875, 18.177], [3.039, 9.998, 14.324], [2.853, 8.906, 18.126], [2.934, 7.537, 19.935], [6.913, 3.635, 13.865], [9.746, 7.468, 20.094], [6.324, 3.52, 18.691], [1.559, 6.685, 14.043], [8.939, 3.612, 13.926], [9.588, 4.124, 16.359], [5.725, 0.671, 13.545], [7.83, 9.769, 18.31], [9.38, 2.083, 19.169], [6.546, 7.244, 16.443], [5.753, 4.446, 12.421], [8.952, 7.673, 12.541], [9.445, 6.785, 14.999], [8.07, 4.692, 18.228], [5.009, -0.385, 15.153], [10.522, 7.746, 13.693]]}, "run_times": ["melt and quench of 2 cells with the learned potential PET-MAD, 64 runs (166 atoms): 2,047 to 6,101 s each on 4 vCPUs (AMD EPYC, Intel Xeon).", "r²SCAN relaxation, 128 runs (166 atoms): 127 to 1,337 s each on 16 vCPUs (AMD EPYC, Intel Xeon).", "HSE06 single point, 4 runs (166 atoms): 655 to 1,292 s each on 16 vCPUs (AMD EPYC, Intel Xeon)."]}